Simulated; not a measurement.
{"material": "amorphous Ca₃₁Al₂₈Si₂₂Ge₁₉ oxide", "family": "silicate glasses and oxynitrides", "design": {"base": "Si", "second": "Ca", "second_percent": 31, "third": "Ge", "third_percent": 19, "fourth": "Al", "fourth_percent": 28, "nitrogen": 0}, "nominal_atomic_percent": {"Al": 10.98, "Ca": 12.16, "Ge": 7.45, "O": 60.78, "Si": 8.63}, "method": "One cell of this glass, which learned potentials quenched from the melt and DFT then relaxed. One cell's values scatter about the glass's. Springs kept the hot anions from pairing. So fast a quench leaves more disorder than a real glass has, and the composition may really crystallise or unmix. VASP then calculated the cells in r²SCAN+rVV10 at one k-point, without spin. A cell counts as relaxed if no force is over 0.15 eV/Å. A learned potential proposes how the ions follow a strain or a field, and directions in which it slides are pinned. That can leave one cell's modulus a fifth too high. The moduli are Voigt's averages, an upper bound. Neighbours are counted within 1.32 times the cation's usual distance to its three nearest anions, and their means are over the cations. The mean bond length averages each kind of bond's median. The formation energy is from the elements' crystals and molecules, whose runs had their own cutoff and k-meshes, with no correction. The electrons' responses are plain r²SCAN's. The spectrum is of independent electrons on a finer mesh, with the empty bands raised by HSE06's shift. Tauc's line is fitted where α is 30,000 to 200,000 per cm, and no gap is given where it ends well below the cells' lowest transitions. The index is at 633 nm, from ε∞ in a finite field, with that spectrum's dispersion.", "check_against_measurements": {"summary": "Against measurements on dense films and bulk glasses of oxides and oxynitrides, this method's mean error, and its root-mean-square error in a change, were: density 1% low and 5% (45 cases); Young's modulus 18% low and 21% (29 cases); index 1% high and 3% (34 cases); dielectric constant κ 3% low and 37% (76 cases); Tauc gap 13% low and 23% (31 cases, and 1 with no value). Over amorphous materials of all sorts, they were 1% high and 2% for 50 bond lengths, and 1% high and 13% for 53 coordination numbers. No formation energy or thermal conductivity was compared.", "properties": {"density": {"bar": "met", "least_change_taken_as_resolved": "12%"}, "Young's modulus": {"bar": "missed, with an error in a change of 21% (23% among films), against a bar of 11% and 64% for predicting no change", "least_change_taken_as_resolved": "26%"}, "refractive index": {"bar": "missed, with an error in a change of 4.1% among films, against a bar of 3.5% and 19% for predicting no change", "least_change_taken_as_resolved": "7%"}, "dielectric constant κ": {"bar": "missed, with an error in a change of 37% (45% among films), against a bar of 15% and 90% for predicting no change", "least_change_taken_as_resolved": "45%"}, "Tauc gap": {"bar": "missed, with an error in a change of 23%, against a bar of 9% and 39% for predicting no change", "least_change_taken_as_resolved": "26%"}, "mean bond length": {"bar": "missed, with an error in a change of 2.7% among films, against a bar of 2% and 22% for predicting no change", "least_change_taken_as_resolved": "4%"}, "mean coordination number": {"bar": "missed, with an error in a change of 13% (15% among films), against a bar of 10% and 69% for predicting no change", "least_change_taken_as_resolved": "17%"}}}, "atoms_in_the_cell": {"Al": 12, "Ca": 12, "Ge": 7, "O": 60, "Si": 8}, "density_g_per_cm3": 3.079, "youngs_modulus_gpa": 68.709, "mean_coordination": 4.615, "mean_bond_length_angstrom": 1.986, "formation_energy_ev_per_atom": -2.919, "bulk_modulus_gpa": 62.905, "shear_modulus_gpa": 26.067, "failures": [], "structure_from_the_learned_potential": {"cubic_cell_side_angstrom": 11.063, "positions_angstrom": {"Al": [[0.744, 4.17, 1.975], [10.113, 0.601, 9.445], [9.355, 5.266, 0.474], [5.827, 0.742, 10.651], [5.311, 10.362, 2.164], [7.797, 7.839, 5.896], [7.434, 5.057, 9.95], [4.876, 3.268, 9.801], [9.356, 3.098, 3.61], [3.14, 5.338, 0.287], [1.955, 6.255, 5.721], [9.084, 9.743, 7.559]], "Ca": [[3.467, 2.258, 1.632], [10.762, 4.067, 9.234], [5.836, 10.414, 7.738], [5.257, 6.493, 7.36], [1.386, 2.94, 4.766], [9.708, 6.267, 3.936], [8.749, 0.33, 1.464], [2.124, 8.842, 3.169], [2.52, 1.528, 9.017], [6.555, 3.448, 1.984], [5.103, 2.822, 6.685], [1.353, 7.833, 8.814]], "Ge": [[4.245, 0.627, 4.788], [2.712, 4.938, 8.589], [5.795, 7.506, 3.694], [5.581, 7.17, 10.749], [8.001, 3.977, 6.342], [0.665, 10.467, 7.092], [1.229, 10.936, 0.532]], "O": [[4.557, 10.734, 9.986], [9.608, 4.299, 7.092], [8.693, 9.089, 2.082], [9.103, 5.402, 9.79], [0.645, 0.103, 5.481], [4.635, 0.69, 3.058], [4.438, 4.624, 8.562], [8.472, 2.306, 2.376], [10.942, 8.224, 3.458], [8.239, 4.046, 4.611], [6.267, 7.18, 5.331], [8.953, 6.587, 6.294], [9.293, 11.042, 6.348], [9.307, 6.743, 1.411], [7.18, 6.845, 2.799], [5.746, 9.181, 3.35], [2.629, 5.114, 4.553], [9.255, 2.171, 9.309], [8.644, 8.498, 4.558], [9.73, 10.751, 3.694], [2.287, 9.811, 7.354], [10.196, 2.043, 4.754], [6.505, 4.73, 6.678], [1.113, 10.38, 2.112], [7.62, 4.803, 0.637], [3.328, 2.016, 5.297], [6.951, 0.881, 9.286], [10.916, 4.445, 0.503], [3.969, 9.578, 1.28], [6.478, 11.005, 1.023], [7.593, 8.919, 7.22], [4.698, 6.052, 0.642], [10.764, 9.045, 7.401], [10.532, 4.354, 3.179], [0.003, 6.21, 8.184], [5.457, 2.337, 0.217], [4.502, 4.097, 2.84], [6.903, 8.029, 0.475], [5.535, 0.602, 5.931], [3.324, 10.141, 4.882], [6.382, 6.373, 9.426], [10.675, 0.386, 0.026], [0.262, 5.791, 5.635], [7.652, 2.374, 7.136], [2.314, 5.398, 1.919], [4.574, 1.998, 8.632], [6.839, 3.514, 9.341], [1.601, 2.835, 2.6], [2.251, 6.005, 9.966], [1.708, 3.582, 8.224], [2.069, 9.568, 10.488], [0.478, 0.62, 8.347], [2.317, 7.94, 5.397], [2.73, 6.184, 7.298], [9.108, 10.34, 9.143], [3.376, 3.725, 10.757], [4.345, 8.211, 10.041], [2.319, 1.11, 0.092], [4.523, 8.69, 6.912], [4.204, 6.788, 3.341]], "Si": [[10.25, 5.831, 6.888], [10.134, 0.474, 5.083], [7.993, 7.658, 1.617], [3.718, 9.571, 10.744], [3.204, 9.098, 6.146], [9.634, 9.126, 3.471], [3.505, 5.279, 3.18], [7.706, 2.213, 8.771]]}}, "structure_relaxed_by_dft": {"cubic_cell_side_angstrom": 11.045, "positions_angstrom": {"Al": [[0.748, 4.16, 1.966], [10.084, 0.594, 9.443], [9.353, 5.253, 0.454], [5.823, 0.733, 10.637], [5.302, 10.344, 2.171], [7.778, 7.823, 5.888], [7.427, 5.048, 9.914], [4.871, 3.254, 9.778], [9.332, 3.102, 3.596], [3.137, 5.331, 0.291], [1.945, 6.249, 5.716], [9.066, 9.713, 7.557]], "Ca": [[3.46, 2.253, 1.626], [10.761, 4.025, 9.212], [5.829, 10.414, 7.722], [5.237, 6.486, 7.349], [1.378, 2.932, 4.77], [9.684, 6.252, 3.937], [8.723, 0.339, 1.47], [2.113, 8.827, 3.171], [2.538, 1.47, 8.966], [6.541, 3.466, 1.977], [5.087, 2.834, 6.676], [1.34, 7.82, 8.833]], "Ge": [[4.236, 0.637, 4.777], [2.712, 4.916, 8.574], [5.786, 7.49, 3.682], [5.572, 7.159, 10.731], [7.993, 3.976, 6.331], [0.655, 10.451, 7.081], [1.221, 10.933, 0.544]], "O": [[4.544, 10.717, 9.974], [9.604, 4.282, 7.081], [8.684, 9.076, 2.073], [9.1, 5.373, 9.75], [0.647, 0.116, 5.47], [4.629, 0.702, 3.047], [4.444, 4.606, 8.548], [8.439, 2.312, 2.368], [10.931, 8.203, 3.447], [8.234, 4.065, 4.598], [6.256, 7.152, 5.32], [8.934, 6.577, 6.308], [9.286, 11.017, 6.347], [9.304, 6.732, 1.386], [7.165, 6.825, 2.773], [5.745, 9.173, 3.36], [2.615, 5.109, 4.549], [9.233, 2.165, 9.301], [8.629, 8.473, 4.549], [9.711, 10.736, 3.69], [2.292, 9.824, 7.349], [10.166, 2.052, 4.745], [6.494, 4.728, 6.672], [1.128, 10.391, 2.133], [7.613, 4.804, 0.62], [3.311, 2.018, 5.306], [6.941, 0.87, 9.273], [10.912, 4.43, 0.486], [3.964, 9.554, 1.286], [6.466, 10.976, 1.027], [7.569, 8.906, 7.207], [4.69, 6.049, 0.658], [10.744, 9.015, 7.385], [10.507, 4.354, 3.155], [0.03, 6.184, 8.18], [5.458, 2.331, 0.213], [4.494, 4.092, 2.84], [6.896, 8.031, 0.458], [5.538, 0.621, 5.913], [3.32, 10.128, 4.869], [6.368, 6.36, 9.402], [10.638, 0.381, 0.043], [0.255, 5.783, 5.625], [7.644, 2.366, 7.117], [2.306, 5.391, 1.918], [4.582, 1.979, 8.609], [6.822, 3.507, 9.317], [1.601, 2.829, 2.604], [2.256, 5.994, 9.951], [1.718, 3.549, 8.197], [2.058, 9.556, 10.479], [0.462, 0.62, 8.345], [2.297, 7.938, 5.405], [2.74, 6.162, 7.28], [9.082, 10.311, 9.142], [3.384, 3.723, 10.743], [4.322, 8.189, 10.02], [2.299, 1.134, 0.073], [4.52, 8.682, 6.905], [4.184, 6.787, 3.336]], "Si": [[10.238, 5.818, 6.889], [10.115, 0.482, 5.075], [7.988, 7.647, 1.598], [3.705, 9.55, 10.728], [3.198, 9.093, 6.14], [9.621, 9.11, 3.465], [3.492, 5.274, 3.177], [7.687, 2.204, 8.752]]}}, "run_times": ["melt and quench on the learned potential PET-MAD-S 1.6 (with VASP's single points, to correct its pressure), 6 runs (97 to 102 atoms): 6,548 to 8,408 s each on 4 vCPUs (AMD EPYC).", "r²SCAN+rVV10 relaxation in VASP, 6 runs (97 to 102 atoms): 420 to 1,210 s each on 16 vCPUs (AMD EPYC, Intel Xeon).", "r²SCAN response to a field in VASP, 4 runs (97 to 102 atoms): 1,508 to 2,286 s each on 16 vCPUs (AMD EPYC).", "r²SCAN+rVV10 force constants in VASP, 4 runs (97 to 102 atoms): 1,281 to 1,905 s each on 16 vCPUs (AMD EPYC).", "r²SCAN+rVV10 elastic constants in VASP, 6 runs (97 to 102 atoms): 1,505 to 2,131 s each on 16 vCPUs (AMD EPYC, Intel Xeon).", "HSE06 levels in VASP, 4 runs (97 to 102 atoms): 187 to 340 s each on 16 vCPUs (AMD EPYC).", "r²SCAN optical spectrum in VASP, 4 runs (97 to 102 atoms): 648 to 772 s each on 16 vCPUs (AMD EPYC, Intel Xeon)."]}